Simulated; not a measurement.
{"material": "amorphous Si₆₅Zn₃₅ oxide", "nominal_atomic_percent": {"O": 62.26, "Si": 24.53, "Zn": 13.21}, "how_its_cells_were_made": "The learned potential PET-MAD-S 1.6 cooled 6 melts of about 98 atoms (starting temperature 3700 to 4300 K) at 81 to 95 K/ps, with its pressure corrected to DFT's, to 45% of their starting temperature, and then to 300 K in a few ps. VASP, in r²SCAN+rVV10 without spin, then relaxed each glass's atoms and volume at 0 K. Springs kept the hot anions from pairing. So fast a quench leaves more disorder than a real glass has, and the composition may really crystallise or unmix.", "cell": "Number 2 of 6. One cell's values scatter about the glass's.", "atoms_in_the_cell": {"O": 61, "Si": 24, "Zn": 13}, "structure": {"method": "A learned potential's quench, last relaxed in r²SCAN+rVV10 by our DFT code.", "cubic_cell_side_angstrom": 10.992, "positions_angstrom": {"O": [[9.32, 8.92, 8.8], [3.65, 8.75, 10.08], [8.3, 8.57, 0.89], [7.53, 5.01, 9.79], [9.15, 1.99, 6.17], [1.04, 4.05, 7.74], [9.54, 4.52, 5.19], [1.49, 4.67, 10.3], [0.22, 9.78, 7.36], [10.84, 0.45, 3.27], [7.02, 3.37, 1.61], [1.09, 2.12, 9.5], [10.74, 7.25, 6.37], [8.07, 2.74, 3.87], [4.4, 4.33, 4.03], [6.77, 0.9, 2.23], [3.47, 6.69, 8.53], [2.41, 2.7, 3.59], [7.17, 10.67, 10.51], [2.08, 4.58, 1.89], [0.64, 1.31, 0.93], [3.11, 7.51, 3.6], [4.31, 10.04, 4.09], [3.28, 6.34, 0.19], [10.08, 3.87, 9.76], [5.59, 6.9, 10.04], [6.9, 8.67, 5.09], [5.03, 0.29, 8.91], [0.25, 9.36, 4.82], [6.7, 0.19, 4.64], [2.95, 9.3, 1.55], [7.25, 3.74, 6.19], [4.83, 7.46, 6.23], [6.92, 6.21, 1.14], [1.18, 4.96, 4.35], [6.3, 8.51, 2.35], [8.47, 10.41, 6.3], [7.33, 7.19, 7.22], [9.33, 0.57, 8.34], [4.36, 2.51, 7.44], [10.91, 8.93, 2.28], [10.98, 3.09, 2.79], [4.84, 10.63, 0.47], [5.81, 1.99, 10.67], [4.75, 0.15, 6.36], [9.58, 6.47, 10.56], [2.49, 0.11, 10.53], [8.7, 6.98, 2.81], [0.92, 6.73, 1.12], [9.26, 5.52, 8.02], [5.36, 5.18, 7.34], [0.06, 10.64, 9.91], [4.41, 2.75, 1.84], [5.28, 4.47, 0.03], [6.69, 6.1, 4.85], [9.15, 1.72, 1.66], [6.87, 1.3, 7.44], [2.16, 8.31, 6.39], [4.73, 1.76, 4.27], [8.83, 9.84, 3.72], [3.03, 5.4, 6.32]], "Si": [[0.65, 3.68, 9.31], [8.53, 3.23, 5.35], [4.14, 6.23, 7.15], [1.35, 3.87, 3.17], [10.67, 1.62, 2.17], [7.75, 2.13, 2.39], [3.97, 7.18, 9.98], [6.47, 7.34, 5.87], [5.1, 0.27, 4.78], [8.38, 0.86, 7.07], [1.89, 5.57, 0.6], [3.4, 9.94, 0.16], [1.05, 0.81, 10.46], [7.75, 10.01, 4.91], [10.25, 10.23, 8.57], [10.47, 9.88, 3.5], [5.62, 3.1, 0.83], [0.62, 8.65, 6.24], [6.35, 5.64, 10.75], [5.74, 0.42, 10.35], [7.49, 7.52, 1.88], [5.22, 1.16, 7.55], [4.0, 2.88, 3.39], [9.21, 5.25, 9.63]], "Zn": [[4.45, 8.65, 2.66], [9.23, 7.42, 7.57], [7.13, 10.21, 1.57], [10.1, 7.44, 1.15], [3.0, 5.79, 4.37], [8.01, 9.07, 10.07], [2.9, 3.62, 7.28], [7.3, 5.13, 7.63], [3.45, 8.78, 5.21], [5.65, 4.4, 5.44], [1.67, 8.06, 2.37], [0.2, 5.23, 6.19], [8.54, 5.81, 4.22]]}}, "density": {"method": "The volume that VASP's r²SCAN+rVV10 gave after the learned potential's quench.", "known_error": "It was 4% from the measured density (root mean square) in 45 oxide glasses and dense films.", "g_per_cm3": 3.13}, "thermal_conductivity": {"method": "Calculated by the harmonic theory of Allen and Feldman, in r²SCAN+rVV10 without spin, by our plane-wave PAW DFT code. That relaxed the cell's atoms again at its volume, to 0.003 eV/Å, and found its force constants by perturbation theory, at 500 eV and Γ. They were interpolated to 4×4×4 wavevectors, with the long-ranged forces of the Born charges. A mode's diffusivity sums its couplings to the others by the heat flux, and we gave that sum's delta function a Gaussian's standard deviation of 1.4 meV, which is four spacings of the lower half of the modes. The modes have Bose–Einstein statistics, and the structure is frozen at every temperature. Anharmonicity, the long free paths of sound waves, any electrons' heat and a film's interfaces are left out.", "known_error": "It usually reads low, and it failed its check on films. For about 55 bulk oxide glasses at room temperature, it gave a median 0.8 of the measured value, and 0.65 to 1.1 for eight in ten. About a quarter of those were measured as diffusivities, which we multiplied by our own heat capacities. For 19 oxide and nitride films the median was 0.8 too, but that range was 0.5 to 1.6, and it predicted the changes between one laboratory's films no better than assuming none. In–Zn and In–Ga–Zn oxides read 0.45 to 0.75, and no oxide of Hf or Zr could be checked. Other temperatures are nearly unchecked, and the cold values can be much lower still, as Si₃N₄'s was at 100 K.", "at_300_k_w_per_m_k": 0.805, "along_x_y_and_z_at_300_k_w_per_m_k": [0.772, 0.869, 0.775], "by_temperature_w_per_m_k": {"100 K": 0.434, "150 K": 0.582, "200 K": 0.682, "250 K": 0.753, "300 K": 0.805, "400 K": 0.878, "500 K": 0.923, "600 K": 0.953}}, "dielectric_response": {"method": "Perturbation theory in r²SCAN+rVV10 by our DFT code, on a shifted 2×2×2 mesh, with the ions' part from the harmonic modes at Γ. One soft mode can dominate that part in a cell.", "known_error": "These weren't themselves checked against measurements. In 356 oxide cells both constants were a median 2% above those of a method in VASP, whose static constant erred by about 25% against measured oxides. That one was 1.6 to 1.8 times too high for five of nine films with much La or Zr, and only 0.4 to 0.6 of the four highest measured constants, those of Nb₂O₅, SrTa₂O₆, LaLuO₃ and a bismuth borate.", "electronic_dielectric_constant": 2.55, "static_dielectric_constant": 6.06, "mean_born_charges_e": {"O": -1.71, "Si": 3.26, "Zn": 2.0}}, "run_times": ["r²SCAN+rVV10 relaxation, perturbation theory with a field and Allen–Feldman sums in our DFT code (98 atoms): 439 s on 16 vCPUs (AMD EPYC)."]}